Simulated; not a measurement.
{"formula": "CdZnS2", "space_group": "Pna2_1", "property": "point defect", "of": {"defect": "N on S's site", "site": ["S", "4a", 0.0678, 0.6115, 0.6402]}, "method": {"name": "r²SCAN supercell at one k-point, searched from several starting structures in PBEsol, corrected for its size, and set against HSE06's band edges", "program": "VASP 6.6.1, with our DFT code for the band edges and the permittivity, and pydefect 0.10.1 for the correction", "known_error": "Twenty-four acceptors' levels were 0.26 eV from measured ones on average, and mostly too deep; formation energies were 0.5 eV off for Schottky and Frenkel pairs, nearly all in halides, and a like calculation of neutral oxygen vacancies was 0.8 eV off."}, "notes": ["N₂ is taken as no richer than at 1000 K and 1 bar, and all else is at 0 K.", "The remaining notes are on the crystal's structure and ground state.", "The gap in r²SCAN is typically 20 to 30% too narrow, by our tests."], "caution": "Some of these results are doubtful; see the notes after them.", "structure": {"cell": {"a": 6.866, "b": 7.988, "c": 6.5}, "sites": [["Cd", "4a", 0.0876, 0.1235, 0], ["Zn", "4a", 0.0781, 0.6261, -0.0003], ["S", "4a", 0.0678, 0.6115, 0.6402], ["S", "4a", 0.097, 0.1386, 0.6083]], "relaxed_in": "r²SCAN", "starting_structure": "a calculated one from the Alexandria database"}, "values": {"host_band_gap_eV": 2.69, "stable_charges": [2, 0, -1], "further_charges_may_be_stable": true, "transition_levels": [{"charges": "+2/0", "above_valence_band_eV": 0.17, "below_conduction_band_eV": 2.51}, {"charges": "0/-1", "above_valence_band_eV": 0.72, "below_conduction_band_eV": 1.96}], "formation_energy_with_fermi_level_at_valence_band_top_eV": {"+2": 2.8, "+1": 3.02, "0": 3.14, "-1": 3.86}, "formation_energy_with_fermi_level_in_mid_gap_eV": 2.52, "growth_for_these_energies": {"favours_the_defect": "most", "chemical_potentials_from_elements_at_0_K_eV": {"N": -1.03, "S": -1.62}, "in_equilibrium_with": ["the phases into which the crystal would decompose, in its place", "elemental Cd", "N₂ gas at 1000 K and 1 bar", "solid CdS from the Materials Project"]}, "unpaired_electrons": {"+2": 1, "0": 1, "-1": 0}, "capture_of_a_carrier": {"charge_before": 0, "captures": "electron", "zero_phonon_line_eV": 1.96, "relaxation_energy_eV": 0.24, "mean_phonon_energy_meV": 35, "huang_rhys_factor": 6.9, "classical_barrier_to_nonradiative_capture_eV": 3.12, "emission_peak_if_radiative_eV": 1.72, "emission_width_at_300_K_eV": 0.28}}, "ground_state": {"method": "r²SCAN", "program": "our DFT code", "energy_above_hull_meV_per_atom": 6, "magnetic_order": "none"}, "notes_on_the_results": {"notes": ["Charges from +3 to −1 were calculated, in a supercell of 48 atoms whose images lie 9.5 Å apart. There, at one mean-value k-point, away from Γ, VASP relaxed 19 defect structures with PBEsol, and then, with r²SCAN, the best at each charge that the defect held. A relaxation stops, often at its first step in the second functional, once it is predicted to gain under 4 meV more in the first or 8 meV in the second, and that gain is counted. One that runs out of steps may have up to 50 meV left. The size correction (after Kumagai and Oba) uses a static permittivity of 8.6 to 9.2 by axis. Of two sites it is on the one that is lowest at a charge of −1, by 0.05 eV in PBEsol. Its other charges were started only there, and on another site its levels may differ.", "Aligned by the mean electrostatic potential, HSE06's valence-band top lies 0.42 eV below r²SCAN's, and its conduction-band bottom 0.18 eV above r²SCAN's, whose gap is 2.08 eV with the supercell's settings. Unless it is said below, a deep level stays put while those edges move, so its depth changes by that edge's shift.", "The level (+2/0) takes more than one electron at once, but there the charge +1 lies 0.05 eV higher, so near that a negative U isn't shown.", "At a charge of −1, it has 2 Zn at 1.94 Å and 2 Cd at 2.19 Å, where S had 2 Zn at 2.34 Å and 2 Cd at 2.54 Å. At a charge of 0, with one unpaired electron and 49% of the atoms' spin on one N, it has 2 Zn at 1.96 Å and 2 Cd at 2.25 to 2.27 Å, where S had 2 Zn at 2.34 Å and 2 Cd at 2.54 Å. At a charge of +2, with one unpaired electron and 75% of the atoms' spin on one N and one S, it has 1 S at 1.69 Å, 2 Zn at 2.11 Å and 1 Cd at 2.36 Å, where S had 2 Zn at 2.34 Å and 2 Cd at 2.54 Å (of which 1 Cd is now 4.31 Å away), and lies 1.2 Å off the site, and one S atom has moved 1.2 Å towards the defect's site.", "These energies put the crystal 6 meV per atom above its competing phases of other formulas, which is within the functional's error, so it is taken as level with them, which narrows the chemical potentials' range or fixes them.", "At a charge of 0 the defect can capture an electron from the conduction-band bottom, which frees 1.96 eV. The atoms then move, by 1.5 amu^½ Å in mass-weighted distance, and give 0.24 eV to phonons, so the emission peaks at 1.72 eV. Of that relaxation, 0.12 eV is the correction for the cell's size, mostly for the ions' polarisation beyond it. The motion and its forces are only those within the cell. By the forces that set off that motion, the phonons' mean energy is 35 meV, and so the Huang–Rhys factor is 6.9. That makes the band 0.21 eV wide at half its height in the cold, and 0.28 eV at 300 K. The two states' parabolas cross 3.1 eV up, which is the classical barrier to capture without light. Any error in HSE06's gap passes into these energies. Stiff modes rule the phonons' mean energy, so the Huang–Rhys factor is a lower bound. In our tests in GaN, this method's emission peaks were 0.15 to 0.9 eV too low.", "That near the valence-band top, and at so high a charge, (+2/0) may not lie in the gap at all, given the error of the correction for the cell's size.", "With the Fermi level at the valence-band top, the formation energy is 4.13 eV at a charge of +3. By these runs that charge is never stable, and in a larger cell the defect may not keep it.", "The level (+2/0) lies inside r²SCAN's own valence band, and would leave the gap if it moved with that edge to HSE06's. Only the nearest neighbours are listed, so longer bonds may be left out. HSE06 often makes so wide a gap too narrow, by a few tenths of an eV or, in the widest, by over 2 eV, so levels may lie further from one edge or both than is given, and one just inside the true gap may be missed. The edges' error also passes into the formation energies of charged states, and of those with a shallow or localised carrier."]}, "run_times": {"this_property": ["Our DFT code, r²SCAN single point (16 atoms, 36 k-points): 22 s on 4 vCPUs (AMD EPYC).", "Our DFT code, HSE06 single point (16 atoms, 36 k-points): 91 s on 16 vCPUs (AMD EPYC).", "Our DFT code, r²SCAN single point with band energies (16 atoms, 54 k-points, bands at 4 k-points): 28 s on 4 vCPUs (AMD EPYC).", "Our DFT code, r²SCAN DFPT Γ-point phonons, permittivity and Born charges with their ground state (16 atoms, 48 k-points, 150-point k-mesh for the density and further k-points of its own for the field's response): 2.8 min on 16 vCPUs (AMD EPYC).", "pydefect, finite-size charge corrections, 29 runs: 2 to 3 s each on 4 vCPUs (AMD EPYC), summing to 65 s.", "Its runs, timed or not, include those on the perfect crystal, and any on an element, but not those behind its hull of competing phases."]}}